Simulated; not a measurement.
{"formula": "Ba2SrSeO6", "space_group": "Fm-3m", "property": "large polarons", "method": {"name": "r²SCAN, by Fröhlich's model and Feynman's solution of it, from the band masses, the Born charges and the vibrations at Γ", "program": "dft", "known_error": "In our tests on six simple semiconductors and halides, the electrons' coupling lay within 20% of the value that follows from measurements in five (listed by Devreese, arXiv:cond-mat/0004497) and was half of it in CuCl (whose measured phonon we took from memory), and holes, edges of d or f bands and compounds of Pb, Bi or Po weren't tested."}, "notes": ["Spin–orbit coupling is left out. Where an edge is made of the levels of Se, other than s levels, it can change that carrier's mass severalfold, and the other values change with the mass.", "Masses are in electron masses, at the polar phonons' energy from each band edge, and α is the Fröhlich coupling. The model leaves out short-range forces, which can trap a carrier whatever its α.", "The remaining notes are on the crystal's structure and ground state.", "The gap in r²SCAN is typically 20 to 30% too narrow, by our tests."], "caution": "Some of these results are doubtful; see the notes after them.", "values": {"electron_frohlich_coupling": 2.48, "electron_polaron_binding_meV": 133, "electron_polaron_mass_m_e": 0.87, "hole_frohlich_coupling": 5.64, "hole_polaron_binding_meV": null, "hole_polaron_mass_m_e": null, "mean_longitudinal_polar_phonon_meV": 52}, "structure": {"cell": {"a": 8.379}, "sites": [["Ba", "8c", 0.25, 0.25, 0.25], ["Sr", "4a", 0, 0, 0], ["Se", "4b", 0.5, 0.5, 0.5], ["O", "24e", 0.2838, 0, 0]], "relaxed_in": "r²SCAN", "starting_structure": "a calculated one from the Materials Project"}, "ground_state": {"method": "r²SCAN", "program": "dft", "energy_above_hull_meV_per_atom": 0, "magnetic_order": "none"}, "notes_on_the_results": {"notes": ["ε∞ is 3.82 and ε₀ is 16.8, and 1/ε∞ − 1/ε₀, as a mean over directions, is 0.202. The longitudinal polar modes that screen most lie between 18 and 85 meV. One mean stands for them only roughly.", "Electrons, at Γ: the conductivity mass is 0.53, and α uses ⟨√m⟩² = 0.53. Summed over the polar modes, α is 2.48, and with a mean phonon of 52 meV the length √(ħ/2mω) is 11.7 Å. The polaron is bound by 133 meV, and its mass is 0.87.", "Holes, at Γ: the conductivity mass is 2.6, and α uses ⟨√m⟩² = 2.7, over 3 bands. Summed over the polar modes, α is 5.64, and with a mean phonon of 52 meV the length √(ħ/2mω) is 5.2 Å. The polaron is bound by 324 meV, and its mass is 18. The bands' mixing, which is left out, would make the polaron heavier. By direction and band, the masses run from about 1.4 to 18 or more, so one mass stands for them only roughly. The polaron's binding and mass count as no value, since so strongly coupled a carrier may well trap itself and hop, which a large polaron's model doesn't describe."]}, "run_times": {"this_property": ["r²SCAN DFPT Γ-point phonons, permittivity and Born charges with their ground state (10 atoms, 4×4×4 k-mesh, further k-points of its own for the field's response): 54 s on 4 vCPUs (Intel Xeon Platinum 8488C).", "r²SCAN single point with band energies (10 atoms, 4×4×4 k-mesh, bands at 49 k-points): 15 s on 4 vCPUs (Intel Xeon).", "Together these used 4.6 vCPU-minutes."]}}